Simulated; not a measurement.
{"property": "capture of carriers at a defect's level", "host": "crystalline InGaZnO₄, with Ga and Zn ordered in rows", "formula": "InGaZnO4", "space_group": "P2/m", "defect": "an interstitial Ga", "symbol": "Ga_i", "level": "(+2/+1)", "method": "Every value is calculated by DFT, and not measured, in our plane-wave PAW DFT code. Each is under its method's name: the screened hybrid HSE06; DD-r²SCAN, which is r²SCAN with a share of 1/ε∞ = 0.247 of unscreened exact exchange; the middle-range hybrid HISS; or plain r²SCAN, whose gap is too narrow. The cell has 168 sites, on r²SCAN's lattice, with one mean-value k-point and smooth cutoffs centred on 510 eV (HSE06 and HISS) and 540 eV (DD-r²SCAN and r²SCAN). Each charge's start came from a search of many sites, shapes and spins in r²SCAN and HSE06. HSE06 relaxed those starts. To find two states that a downhill path joins, one charge's structure is then given the other charge and relaxed. Each method relaxed both states at those spins, and followed each along the line through the minima, with closed shells kept unpolarised. Lower electronic states were searched for at both minima's structures, and not at the other points. The points take a looser SCF tolerance than the default, which moved a test's energy by under 0.2 meV. Where the carrier leaves its orbital on the defect, the difference of the two curves is extended as a straight line. Levels have Kumagai and Oba's correction (Phys. Rev. B 89, 195205), and count from that method's own band edges. The ions beyond the cell are added, as a second vibration that a point charge displaces, to the relaxation energies, Huang–Rhys factors, light, barriers and cross-sections. Cross-sections follow Alkauskas, Yan and Van de Walle (Phys. Rev. B 90, 075202), on each method's anharmonic curves. All take HSE06's electron–phonon coupling with the bands within 26 meV of the edge, uncorrected for the cell's charge, and a point charge's Sommerfeld factor at HSE06's harmonic mean mass. That analysis is by our own code. There is no spin–orbit coupling, dispersion term, vibrational entropy or narrowing of the gap by vibrations.", "lab_check": {"result": "This kind missed most of the marks that were set before it was compared with measurements. Only its levels passed. The figures are HSE06's, mostly for Si, Ge and GaN, and no gate oxide or silicon nitride was checked.", "levels": "Passed in HSE06 and DD-r²SCAN, and missed in the other two. 55 of 57 were found, and missed by 0.13 eV on average (10% of the gap), and by up to 0.67. DD-r²SCAN's missed by 0.13, HISS's by 0.18 and r²SCAN's by 0.28. Differences within a host missed by 0.14 eV, which is 90% of their mean size, though those over 0.2 eV had the right sign in 93% of pairs. The only three in oxides (Ga₂O₃ and ZnO) were all about 0.4 eV too shallow (34 to 71% of their depth). HSE06's gaps of GaN and AlN are 8% too narrow, and the other hybrids' 5 to 16% too wide. Oxides' gaps may be further off.", "relaxation_energies": "Missed. 20 were too large by 0.17 eV on average (53% of the measured mean), as an offset and not a factor, and the other hybrids' were larger still. In GaN about 0.07 eV of that comes from how the measured ones are defined. Changes within a host were good to 28%, and those over 0.1 eV had the right sign in 96% of pairs. Ten phonon energies were 37% too low, largely as they leave out the ions beyond the cell.", "light": "Missed. All 16 energies were too low, by 0.45 eV on average (17%; DD-r²SCAN's missed by 12% and HISS's by 11%) and by up to 1.3 in ZnO, though changes over 0.2 eV within a host all had the right sign. Ten widths in GaN were within 11% on average, but their order was unreliable.", "cross_sections": "Missed badly. 30 of 44 got a value. The 16 that release under three times their relaxation energy were off by a median factor of 10, and by up to 10⁵. The other 14 were off by a median factor of about 6,000, and by up to 10¹⁰ or more, nearly all too low, as were all 7 at attractive centres.", "barriers": "Missed. The cross-sections' own had a value for only 11, which missed by 0.02 eV on average, or as much as their size. Of the 16 classical barriers on the curves, 8 were under 0.1 eV, and the rest were 0.12 to 2.3 eV. So a high barrier or a small cross-section here doesn't show that the real capture is slow."}, "known_error": "A random sample, of 69 levels of 25 defects, was repeated in HSE06 in a cell about twice as large, at one k-point. In gaps over 2 eV the levels moved by 0.3% of the gap on average, the relaxation energies by 1.5% of their mean and the barriers by 5% of theirs. In narrower gaps those were 1.3%, 7% and 27%, the last mostly in a few cases. Cross-sections typically moved under twofold, but at worst by over 10⁵ (in Ge). By the later, fuller set of those repeats, about one in nine distances between the minima, and one in seven Huang–Rhys factors, moved by 10% or more. Searching 26 crossings in all coordinates changed their barriers by about 20% of their mean, and lowered 5 by over 0.1 eV. In a small cell, VASP's HSE06 repeated 172 sums of the two relaxation energies to 0.3% of their mean in the wider gaps, and to 0.5% in the narrower. In one more it ended in another electronic state, and was 55% higher. A barrier that rests on an extended curve is rough. Searching 47 defects again, with three times the random moves, found a state that was over 0.1 eV lower at 5 of their 154 stable charges (3%), all in oxides.", "definitions": "Q is the mass-weighted distance along the straight line from the higher charge's minimum (x = 0) to the lower's (x = 1). A charge's relaxation energy is its energy at the other's structure above its own minimum. Its phonon energy is from the cell's curvature along Q about that minimum, and its Huang–Rhys factor counts the phonons in its relaxation. A barrier on the curves is the least classical energy at which the two states meet, with the carrier at its band's edge. Tunnelling or a crossing off the line can make a real activation energy far lower, and a repulsive centre's field adds to it. Marcus's is (released − λ)²/4λ, for the mean relaxation energy λ, where the two are within twofold. A capture is inverted if it releases more than the final charge's relaxation energy. Light's energies are vertical ones, between the level and that band's edge. They're given where they lie in the gap and both charges keep the carrier on the defect, and don't show that it glows. A width is at half height, for a Gaussian. It takes one vibration along the line for all those in the cell, and so is narrower than they would give wherever soft and stiff ones both take part. A cross-section is for direct capture by many phonons alone, into one final structure, and is the coefficient over √(3kT/m), with the density-of-states mass. It leaves out capture through excited or hydrogen-like states, other vibrations, Auger capture and light, so a real one can be far larger. The carrier is taken to be in its band, though many oxides trap holes by themselves. A host's atom between the sites, with an empty site beside it, has sometimes just swung aside by about 1 Å, with its bonds whole. A small v is a vacancy.", "notes_with_values_in_HSE06_unless_they_name_another_method": ["Some of these results are doubtful; see the notes after them."], "band_gap_eV": {"HSE06": 3.02, "DD-r²SCAN": 4.08, "HISS": 4.04, "r²SCAN": 1.79}, "level_above_valence_band_eV": {"HSE06": 2.53, "DD-r²SCAN": 3.18, "HISS": 3.19, "r²SCAN": 1.57}, "distance_between_the_minima_u½Å": {"HSE06": 1.62, "DD-r²SCAN": 1.67, "HISS": 1.77, "r²SCAN": 1.48}, "longest_move_of_an_atom_Å": {"HSE06": 0.11, "DD-r²SCAN": 0.11, "HISS": 0.12, "r²SCAN": 0.1}, "part_of_each_relaxation_energy_from_ions_beyond_the_cell_eV": 0.26, "states": [{"charge": 2, "net_spin_μB": 1, "structure_in_HSE06": "One In lies between the sites, with 4 O at 2.08 to 2.10 Å, 3 Ga at 2.48 to 2.94 Å and 1 Zn at 2.94 Å. One Ga lies between the sites, with 4 O at 1.88 to 1.90 Å and 1 In at 2.48 Å. A 6-fold site of In is empty, 1.15 Å from the In and 1.33 Å from the Ga. Those two atoms are 2.48 Å apart.", "relaxation_energy_eV": {"HSE06": 0.87, "DD-r²SCAN": 0.97, "HISS": 1.09, "r²SCAN": 0.7}, "phonon_energy_meV": {"HSE06": 43, "DD-r²SCAN": 46, "HISS": 47, "r²SCAN": 39}, "Huang_Rhys_factor": {"HSE06": 18.0, "DD-r²SCAN": 19.0, "HISS": 21.0, "r²SCAN": 15.0}}, {"charge": 1, "net_spin_μB": 0, "structure_in_HSE06": "One In lies between the sites, with 4 O at 2.09 to 2.17 Å, 3 Ga at 2.38 to 2.96 Å and 1 Zn at 2.94 Å. One Ga lies between the sites, with 4 O at 1.90 to 1.99 Å and 1 In at 2.38 Å. A 6-fold site of In is empty, 1.14 Å from the In and 1.24 Å from the Ga. Those two atoms are 2.38 Å apart.", "relaxation_is_a_rough_one_from_an_extended_curve_in": "r²SCAN", "relaxation_energy_eV": {"HSE06": 0.64, "DD-r²SCAN": 0.76, "HISS": 0.88, "r²SCAN": 0.52}, "phonon_energy_meV": {"HSE06": 40, "DD-r²SCAN": 43, "HISS": 45, "r²SCAN": 35}, "Huang_Rhys_factor": {"HSE06": 13.0, "DD-r²SCAN": 15.0, "HISS": 18.0, "r²SCAN": 11.0}}], "electron_capture": {"reaction": "Ga_i(+2) + e⁻ → Ga_i(+1)", "centre": "attractive", "energy_released_eV": {"HSE06": 0.49, "DD-r²SCAN": 0.9, "HISS": 0.85, "r²SCAN": 0.22}, "barrier_rests_on_an_extended_curve_in": "DD-r²SCAN and r²SCAN", "barrier_on_the_curves_eV": {"HSE06": 0.01, "DD-r²SCAN": 0.01, "HISS": 0.0, "r²SCAN": 0.05}, "Marcus's_barrier_eV": {"HSE06": 0.02, "DD-r²SCAN": 0.0, "HISS": 0.0, "r²SCAN": 0.06}, "emitted_light_eV": {"DD-r²SCAN": 0.14}, "absorbed_light_that_frees_the_carrier_eV": {"HSE06": 1.36, "DD-r²SCAN": 1.87, "HISS": 1.94, "r²SCAN": 0.92}, "doubts_on_the_cross_section": "A value over 1.7e-13 cm² passes what s-wave scattering allows at 300 K, so it only shows that the capture is very fast.", "direct_multiphonon_cross_section_at_300_K_cm²": {"HSE06": 4.7e-12, "DD-r²SCAN": 6e-12, "HISS": 7.3e-12, "r²SCAN": 9.9e-13}, "its_range_among_the_hybrids_in_decades": 0.2, "in_HSE06": {"coupling_eV_per_u½Å": 0.34, "coupling_taken_at": "Ga_i(+1)", "Sommerfeld_factor_at_300_K": 14.0, "coefficient_at_300_K_cm³_per_s": 0.00011, "cross_section_cm²": {"150 K": 1e-11, "450 K": 2.9e-12}, "its_activation_energy_near_300_K_eV": -0.03}}, "hole_capture": {"reaction": "Ga_i(+1) + h⁺ → Ga_i(+2)", "centre": "repulsive", "energy_released_eV": {"HSE06": 2.53, "DD-r²SCAN": 3.18, "HISS": 3.19, "r²SCAN": 1.57}, "Marcus's_barrier_eV": {"HSE06": 1.03, "DD-r²SCAN": 1.55, "HISS": 1.24, "r²SCAN": 0.38}, "emitted_light_eV": {"HSE06": 1.66, "DD-r²SCAN": 2.21, "HISS": 2.1, "r²SCAN": 0.87}, "its_width_at_0_K_eV": {"HSE06": 0.52, "DD-r²SCAN": 0.54, "HISS": 0.57, "r²SCAN": 0.47}, "absorbed_light_that_frees_the_carrier_eV": {"DD-r²SCAN": 3.94}, "doubts_on_the_cross_section": "The coupling along the line is very weak, as it is where symmetry forbids it, so other vibrations, or a band just past the edge, may carry the capture.", "direct_multiphonon_cross_section_at_300_K_cm²": {"HSE06": "under 1e-24", "DD-r²SCAN": "under 1e-24", "HISS": "under 1e-24", "r²SCAN": 4.4e-23}, "in_HSE06": {"coupling_eV_per_u½Å": 0.0012, "coupling_taken_at": "Ga_i(+2)", "Sommerfeld_factor_at_300_K": 0.00055}}, "agreement_between_methods": {"the_level_lies": {"in the gap's upper half": "HSE06, DD-r²SCAN, HISS and r²SCAN"}, "the_lower_barrier_on_the_curves_is": {"the electron's": "HSE06, DD-r²SCAN, HISS and r²SCAN"}, "the_electron's_capture_is": {"not inverted": "HSE06, HISS and r²SCAN", "inverted": "DD-r²SCAN"}, "the_hole's_capture_is": {"inverted": "HSE06, DD-r²SCAN, HISS and r²SCAN"}, "range_of_λ_among_the_hybrids_as_percent_of_its_mean": 26}, "atoms_in_HSE06": {"orbital_that_takes_the_carrier": "By Löwdin's projections at x = 0.5 and one k-point, which can make like atoms differ, it has 19% on In1 (mostly s), 14% on Ga1 (mostly p), 8% on O5 (mostly p), 7% on O2 (mostly p), 6% on O4 (mostly p) and 6% on O3 (mostly p), and 7% on the half of the atoms that is furthest from the defect.", "bonds_and_near_distances_that_change_most_Å_from_+2_to_+1": ["In1–Ga1 2.481 → 2.382", "O4–Ga1 1.904 → 1.991", "O3–Ga1 1.902 → 1.989", "O2–Ga1 1.894 → 1.980", "In1–O5 2.083 → 2.162", "O8–In1 2.095 → 2.174"], "columns": "atom | place at x = 0, in Å from the defect's middle | move to x = 1, in Å | moments at x = 0 and 1, in μB | Bader charges likewise", "nearest_atoms": ["In1 | 0.00 0.01 -1.21 | -0.01 -0.01 0.01 | 0.23 0.00 | 1.53 1.30", "Ga1 | -0.01 -0.01 1.27 | 0.00 0.00 -0.08 | 0.15 0.00 | 1.68 1.49", "O1 | -0.07 -0.04 3.15 | -0.01 0.00 -0.06 | 0.00 0.00 | -1.36 -1.36", "O2 | 1.62 0.94 1.09 | 0.08 0.05 0.06 | 0.08 0.00 | -1.31 -1.33", "O3 | -0.01 -1.91 1.20 | -0.01 -0.08 0.04 | 0.07 0.00 | -1.33 -1.34", "O4 | -1.65 0.94 1.20 | -0.08 0.04 0.04 | 0.07 0.00 | -1.33 -1.35", "O5 | -1.80 -1.04 -1.25 | -0.08 -0.04 -0.05 | 0.09 0.00 | -1.29 -1.31", "O6 | 0.09 0.06 -3.29 | 0.01 0.00 0.01 | -0.01 0.00 | -1.35 -1.35", "O7 | 0.03 2.10 -1.34 | 0.01 0.06 -0.04 | 0.07 0.00 | -1.31 -1.33", "O8 | 1.82 -1.02 -1.34 | 0.07 -0.03 -0.04 | 0.07 0.00 | -1.31 -1.33", "Ga2 | -1.77 1.01 3.19 | 0.00 0.00 -0.01 | 0.01 0.00 | 1.98 1.98", "Ga3 | -0.01 -2.05 3.19 | -0.01 0.00 -0.02 | 0.01 0.00 | 1.98 1.98", "Zn1 | 1.81 1.05 3.13 | -0.01 -0.01 0.00 | 0.01 0.00 | 1.34 1.34"]}, "curves_in_HSE06": {"columns": "x | Q in u½Å | the cell's energy in eV above its own minimum, of Ga_i(+2) | of Ga_i(+1). Brackets mark a point that the curve leaves out, as one charge's electrons are changing their state there or before it, and a dash one that wasn't obtained.", "points": ["-2.63 | -4.27 | 2.647 | –", "-2.19 | -3.55 | 1.699 | (2.427)", "-1.11 | -1.81 | 0.493 | (1.137)", "-0.49 | -0.79 | 0.121 | (0.701)", "0.00 | 0.00 | 0.000 | 0.384", "0.25 | 0.41 | 0.037 | 0.236", "0.50 | 0.81 | 0.150 | 0.113", "0.75 | 1.22 | 0.341 | 0.030", "1.00 | 1.62 | 0.610 | 0.000", "1.55 | 2.50 | 1.462 | 0.166", "2.03 | 3.29 | 2.500 | 0.613", "2.53 | 4.11 | 3.846 | 1.403", "3.07 | 4.98 | (5.341) | 2.597"]}, "host_crystal": {"primitive_cell_Å": ["6.6346 0.0248 0.0275", "-1.6479 2.8543 0.0000", "1.6985 0.9806 8.6074"], "supercell_matrix": [[-2, -3, 1], [0, 3, -1], [-1, -3, -1]], "nearest_image_Å": 13.2, "means_over_directions_in_r²SCAN": {"optical_permittivity": 4.05, "static_permittivity": 11.9, "mean_longitudinal_optical_phonon_meV": 70}, "masses_of_one_band_and_valley_in_HSE06": {"electron": {"density_of_states": 0.25, "harmonic_mean": 0.25}, "hole": {"density_of_states": 2.1, "harmonic_mean": 1.7}}}, "notes_on_the_results": {"notes_with_values_in_HSE06_unless_they_name_another_method": ["This Ga_i(+2) lies 0.07 eV above the lowest that was found at that charge, and so is metastable. The level between the two charges' lowest states is at 2.60 eV from the valence band's edge.", "Ga_i(+2) is never the lowest charge (a negative U), by at least 0.03 eV: +3 and +1 are equal at 2.63 eV from the valence band's edge.", "The search for starts, in HSE06 or r²SCAN, met a state a little under its own lowest Ga_i(+1), at this charge or another, in which the host had rearranged further or another defect had formed. That state wasn't taken as a start."]}, "run_times": ["HSE06 relaxation and search for lower electronic states in our DFT code, 4 runs (169 atoms): 21 to 26 s each on one H100.", "HSE06 in our DFT code: both charges' relaxations, the points of both curves, and the searches for lower electronic states (169 atoms): 195 s on one H100.", "HSE06 relaxation of the perfect supercell, and band edges in the primitive cell, in our DFT code (168 atoms): 20 s on one H200.", "HSE06 electron–phonon couplings with the band edges in our DFT code (169 atoms): 156 s on one H100.", "DD-r²SCAN in our DFT code: both charges' relaxations, the points of both curves, and the searches for lower electronic states (169 atoms): 258 s on one H100.", "DD-r²SCAN relaxation of the perfect supercell, and band edges in the primitive cell, in our DFT code (168 atoms): 27 s on one H200.", "HISS in our DFT code: both charges' relaxations, the points of both curves, and the searches for lower electronic states (169 atoms): 244 s on one H100.", "HISS relaxation of the perfect supercell, and band edges in the primitive cell, in our DFT code (168 atoms): 41 s on one H200.", "r²SCAN in our DFT code: both charges' relaxations, the points of both curves, and the searches for lower electronic states (169 atoms): 1,024 s on 32 vCPUs (AMD EPYC 9755).", "r²SCAN relaxation of the perfect supercell, and band edges in the primitive cell, in our DFT code (168 atoms): 18 s on 32 vCPUs (AMD EPYC)."]}